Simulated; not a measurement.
{"formula": "Mg2Ge", "space_group": "Fm-3m", "property": "the band gap as a Kohn–Sham gap plus an explicit derivative discontinuity", "method": {"name": "the GLLB-SC potential, starting from the crystal as relaxed in r²SCAN", "program": "GPAW 26.7.0", "run_in": "GLLB-SC", "in_general": "Kuisma and colleagues' potential (2010) models exact exchange, and jumps when an electron is added. It runs self-consistently on the ground state's structure, in any antiferromagnetic order, without spin–orbit coupling. Against measured gaps (Tran and Blaha's list, 2017), at measured cells, ours err by 0.35 eV without bias for 29 common s–p semiconductors. They average 0.8 eV too high for 19 wide-gap insulators, and 0.9 too low for four copper(I) compounds. GPAW gives the levels and the discontinuity, and our own scripts find the band edges. Any check in JDFTx uses pseudopotentials from an atomic solver of our own, since it can't read GPAW's files."}, "structure": {"cell": {"a": 6.367}, "sites": [["Mg", "8c", 0.25, 0.25, 0.25], ["Ge", "4a", 0, 0, 0]], "relaxed_in": "r²SCAN", "starting_structure": "a measured one from the Crystallography Open Database"}, "values": {"band_gap_in_GLLB-SC_in_eV": 0.52, "excess_of_the_least_direct_gap_over_the_band_gap_in_GLLB-SC_in_eV": 1.14}, "notes_on_the_results": {"notes": ["Band gap in GLLB-SC, by GPAW, on the structure that r²SCAN gave: 0.52 eV, indirect, from Γ to X. The least direct gap is 1.66 eV, at Γ.", "The Kohn–Sham levels lie 0.33 eV apart, and the derivative discontinuity raises the empty ones by 0.19 eV.", "Band gap in r²SCAN itself, by our DFT code in the ground state: 0.44 eV, indirect, from Γ to X."]}, "run_times": {"this_calculation": ["GPAW, GLLB-SC ground state and band-edge search (3 atoms, 7×7×7 k-mesh): 30 s on 16 vCPUs (Intel Xeon)."]}}